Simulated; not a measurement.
{"formula": "PdAu4", "space_group": "C2/m", "property": "surface energy and work function", "of": {"face": "(0 0 1)", "termination": "Au, with Au at 0.94 Å and Pd at 1.86 Å beneath it as cut"}, "method": {"name": "r²SCAN on a slab", "program": "dft", "known_error": "In our r²SCAN tests, work functions were 0.2 eV too low on average and up to 0.7 (37 faces of 16 crystals), and five elements' mean surface energies within 21% of measurement; compounds' are untested."}, "notes": ["The surface stress is rough: in our test on one face of a metal, it went from 0.8 to 1.9 N/m with the mesh and the thickness.", "The cut breaks 32.6 Au–Au (2.82 to 2.89 Å) and 10.9 Pd–Au (2.84 Å) bonds per nm², for the two new faces together.", "The slab is bare and stoichiometric. A learned potential (PET-OMat) chose its cut and starting positions, from which r²SCAN relaxed it. A reconstruction may have been missed, and no other thickness was tried.", "The values leave out spin–orbit coupling."], "caution": "The crystal's structure or ground state is in some doubt; see the notes after the results.", "values": {"surface_energy_J_per_m2": 1.26, "work_function_eV": 5.09, "tensile_surface_stress_averaged_over_directions_N_per_m": 1.9, "outer_atoms_move_out_from_slab_middle_A": {"Au": -0.18}}, "structure": {"cell": {"a": 7.544, "b": 4.873, "c": 4.965, "beta": 110.32}, "sites": [["Pd", "2a", 0, 0, 0], ["Au", "4i", 0.1996, 0, 0.6008], ["Au", "4i", 0.3985, 0, 0.197]], "relaxed_in": "r²SCAN", "starting_structure": "a calculated one from the Alexandria database", "slab": {"atoms": 15, "thickness_A": 14.0, "surface_cell": {"a": 4.49, "b": 4.49, "gamma": 114.3}}}, "ground_state": {"method": "r²SCAN", "program": "dft", "energy_above_hull_meV_per_atom": 18, "magnetic_order": "none"}, "notes_on_the_results": {"notes": ["The remaining notes are on the crystal's structure and ground state.", "Another structure of this formula, one built by analogy in space group P4_2/m, lies 14 meV per atom below the crystal."]}, "run_times": {"this_property": ["The learned potential PET-OMat, first guess at the structure, which DFT may not use (5 atoms): 9 s on 4 vCPUs (AMD EPYC).", "The learned potential PET-OMat, screening and relaxations of candidate slabs, 3 runs (at most 112 atoms): from 35 s (1 face) to 2.5 min (14 faces) on 16 vCPUs, summing to 3.8 min.", "r²SCAN relaxation in a fixed cell, 3 runs (cell with vacuum, 4 steps): from 23 s (15 atoms, 81 k-points) to 72 s (20 atoms, 72 k-points) on 16 vCPUs, summing to 2.6 min.", "r²SCAN single point, 6 runs: from 15 s (5 atoms, 2,366 k-points) to 99 s (20 atoms, 143 k-points, cell with vacuum) on 16 vCPUs (Intel Xeon), summing to 4.6 min.", "Together these used 2.9 vCPU-hours.", "These runs were for 3 cuts of its faces together."]}}